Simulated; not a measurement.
{"formula": "La2Mn2O3Se2", "space_group": "I4/mmm", "property": "vacancy", "of": {"defect": "Mn vacancy", "charge": 0}, "method": {"name": "r²SCAN supercell, relaxed in a fixed cell", "program": "dft", "known_error": "In 25 pure metals the vacancy's energy was 0.3 eV from the measured one on average and up to 1.1 eV off, and five vacancies other than O's in compounds with a gap were 0.2 to 1.1 eV too low; no alloy or metallic compound was checked, and of magnetic compounds only two oxides, whose O vacancies were 0.3 and 0.9 eV too high."}, "notes": ["It is in an antiferromagnetic supercell of 81 atoms that repeats every 12.3 Å.", "In the compound the chemical potential of Mn is at most its element's, and wherever it is lower, the vacancy costs less by as much.", "Only the neutral defect was calculated, though in a crystal with a gap a charged one may cost less.", "The remaining notes are on the crystal's structure and ground state.", "r²SCAN can choose the wrong magnetic order, or give one to a crystal that really has none."], "caution": "Some of these results are doubtful; see the notes after them.", "values": {"formation_energy_with_its_atom_put_in_its_element_eV": 1.57, "the_same_with_no_atom_moved_eV": 2.57, "element_as": "antiferromagnetic δ-Mn (space group Im-3m, lower in r²SCAN than its usual form)", "change_of_net_moment_muB": null}, "structure": {"cell": {"a": 4.11, "c": 19.154}, "sites": [["La", "4e", 0, 0, 0.1867], ["Mn", "4c", 0, 0.5, 0], ["O", "2a", 0, 0, 0], ["O", "4d", 0, 0.5, 0.25], ["Se", "4e", 0, 0, 0.401]], "relaxed_in": "r²SCAN", "starting_structure": "a calculated one from the Materials Project"}, "ground_state": {"method": "r²SCAN", "program": "dft", "energy_above_hull_meV_per_atom": 0, "magnetic_order": "antiferromagnetic"}, "notes_on_the_results": {"notes": ["Relaxing moves the nearest atoms: 2 O by 0.22 Å outwards.", "It has a net moment of 6.22 μB. This cell's electrons don't divide between the spins in whole numbers, as a lone defect's would, so its moment is unsure. The crystal's gap in r²SCAN is 1.31 eV, and the vacancy leaves 2.0 holes in the valence band or near it. Electrons or holes crowd the band of so small a cell, and an estimate of that, 0.04 eV, has been taken off the energy.", "Many real oxides, nitrides and halides trap a hole on one or two anions beside a cation's vacancy, and a functional without exact exchange tends to spread it. So such a vacancy's empty levels may lie much deeper in the gap, and nothing here shows that it is a shallow acceptor.", "A learned potential (PET-OMat) gave DFT its first guess. It finds the crystal itself ready to distort, which may be its own error, so it didn't look for other minima, and one may be lower.", "A lower form may have been missed, in which two of the vacancy's anions bond and take up two of its holes. In our tests on cations' vacancies whose other minima hadn't been looked for either, starting DFT from such bonds found one in 10 of 19, from 0.1 to 3.4 eV lower.", "The remaining notes are on the crystal's structure and ground state.", "Without a U, the gap in r²SCAN of a compound with moments on an open d shell can be several times too narrow."]}, "run_times": {"this_property": ["The learned potential PET-OMat, relaxations of a supercell with a vacancy (80 atoms, 1 defect position): 57 s on 16 vCPUs (AMD EPYC).", "r²SCAN relaxation in a fixed cell, 2 runs (9 k-points, spin-polarised): 59 s (81 atoms, 5 steps) and 65 s (80 atoms, 6 steps) on 16 vCPUs (AMD EPYC).", "r²SCAN single point, 3 runs (80 atoms, spin-polarised): from 46 s (9 k-points) to 75 s (16 k-points) on 16 vCPUs (AMD EPYC), summing to 2.8 min.", "r²SCAN single point, 2 runs (9 atoms, spin-polarised): 12 s (81 k-points) and 14 s (144 k-points) on 4 vCPUs (AMD EPYC).", "Together these used 95 vCPU-minutes.", "Its runs, timed or not, include those on the perfect crystal, but not any shared ones behind its element's energy."]}}